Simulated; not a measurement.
{"material": "PbSnO₃/KTa₀.₇₅Nb₀.₂₅O₃ on NdScO₃(001)", "family": "junctions of perovskite oxides", "design": {"substrate": "NdScO3", "face": "001", "first": "PbSnO3", "second": "KTa0.75Nb0.25O3"}, "junction": "PbSnO₃/KTa₀.₇₅Nb₀.₂₅O₃ on NdScO₃(001)", "structure": "perovskite", "substrate": "NdScO₃", "face": "(001)", "method": {"program": "dft", "version": "0.2.0 for most permittivities and relaxations of superlattices", "settings": "PAW at 520 eV. Each layer is relaxed in r²SCAN as a strained bulk crystal. Its band edges are those of a dielectric-dependent hybrid, which is PBE0 with its share of exact exchange set once to the inverse of the layer's electronic permittivity in r²SCAN. r²SCAN adds the shifts from a finer k-mesh and from spin–orbit coupling. The potentials at the atoms of an r²SCAN superlattice line up the two layers, whose middles are held while the interfaces relax, and the barriers are the mean of its two interfaces'."}, "check_against_measurements": {"summary": "The barrier for holes was compared with five measured junctions (Schafranek et al., 2011; Treske et al., 2015; Baniecki et al., 2017; Kim et al., 2019; Hoffmann et al., 2026), which are too few for a verdict. Two of the five are photoemission values that their authors think 0.3 and 0.4 eV too small, and two more junctions were left out since laboratories disagree. Its mean error was 0.58 eV in a value, more than the measured values' mean size of 0.34 eV, and 0.43 eV in a change between two junctions, which beats predicting no change (0.73 eV) only through one of the five. Two barriers calculated as 1.1 eV were measured as 0.16 and 0.30 eV, and one calculated as −0.54 eV as 0.15 eV. HSE06, which hadn't been chosen beforehand, did better on the same five, with 0.37 eV in a value and 0.16 eV in a change. The barrier for electrons did worse than predicting no change, with a mean error of 1.2 eV on six junctions, whose values were derived from valence offsets and gaps, or from tunnelling fits that their authors call underestimates (Kim et al., 2017 and 2019; Cho et al., 2021). Alloys and the gaps are unchecked.", "properties": {"barrier for holes": {"bar": "missed, with too few cases, an error in a change of 0.43 eV, against a bar of 0.35 and 0.73 for predicting no change, and an error in a value of 0.58 eV, against a bar of 0.17", "least_change_taken_as_resolved": "0.75 eV"}}, "failed": {"barrier for electrons": "an error in a change of 0.83 eV, against a bar of 0.13 and 0.27 for predicting no change"}}, "warnings": "An alloy is one small ordered cell, the interfaces are undoped, and the atoms don't vibrate. Whether a layer could be grown, or would relax its strain, separate or take another structure, is untested. Each bulk layer keeps a centre of inversion, so a ferroelectric is calculated unpolarised. The superlattice's free planes can polarise. In five junctions with a titanate, barring their moves in the plane changed the r²SCAN line-up by up to 0.05 eV. Relaxed in the DFT code's r²SCAN, eleven alloys' lattice constants lay from 0.1% below to 0.8% above the interpolated ones, so an alloy's strains can be out by that much. Two B cations in equal amounts are in rock-salt order, whose gap may be far from a random alloy's. The layers share an AO plane at one interface and a BO₂ plane at the other, and the barriers are the mean of the two. Those planes leave no charge even where the cations' valences differ, so any electron gas is left out.", "definitions": "The barrier for electrons is the second layer's conduction edge less the first's, and that for holes is the first's valence edge less the second's. Of the four methods, the last is the result, and the only one that the check against measurements speaks of. The substrate only sets the lattice in the plane. Strain is positive under tension, against a lattice that in an alloy is interpolated linearly between calculated ones.", "barriers_from_the_first_layer_into_the_second_eV": {"r²SCAN": {"electrons": -0.375, "holes": 0.374}, "HSE06": {"electrons": -0.293, "holes": 0.525}, "dielectric-dependent hybrid": {"electrons": -0.21, "holes": 0.571}, "that hybrid with spin–orbit coupling": {"electrons": -0.228, "holes": 0.559}}, "calculated_alignment": "staggered (type II)", "layers": [{"material": "PbSnO₃", "is_an_ordered_model_of_an_alloy": false, "strains_along_the_cell_vectors_in_the_plane_percent": [-1.32, -1.32], "principal_strains_in_the_plane_percent": [-1.32, -1.32], "strain_along_the_growth_percent": 1.44, "mean_bonds_A": {"Sn–O": 2.061}, "mean_B_O_B_angles_degrees": {"in the plane": 158.2, "across the plane": 162.3}, "electronic_permittivity_r2scan": 5.58, "share_of_exact_exchange": 0.179, "orbitals_of_the_edges_r2scan": {"valence": {"O 2p": 0.748, "Pb 6s": 0.24}, "conduction": {"O 2s": 0.127, "O 2p": 0.255, "Sn 5s": 0.565, "Pb 6s": 0.045, "Pb 6p": 0.008}}, "gap_eV": {"r²SCAN": 2.251, "HSE06": 2.937, "dielectric-dependent hybrid": 3.081, "that hybrid with spin–orbit coupling": 3.064}, "structure_before_relaxing_A": {"symbols": ["O", "O", "O", "O", "O", "O", "O", "O", "O", "O", "O", "O", "Sn", "Sn", "Sn", "Sn", "Pb", "Pb", "Pb", "Pb"], "cell": [[5.683, 0.0, 0.0], [0.0, 5.683, 0.0], [0.0, 0.0, 8.209173]], "positions": [[1.278675, 1.562825, -0.205241], [4.120175, 1.278675, 0.205241], [1.562825, 4.404325, -0.205241], [4.404325, 4.120175, 0.205241], [0.284134, 0.0, 2.052293], [2.557366, 2.8415, 2.052293], [1.278675, 1.562825, 4.309827], [4.120175, 1.278675, 3.899346], [1.562825, 4.404325, 4.309827], [4.404325, 4.120175, 3.899346], [-0.284134, 0.0, 6.15688], [3.125634, 2.8415, 6.15688], [0.0, 0.0, 0.0], [2.8415, 2.8415, 0.0], [0.0, 0.0, 4.104587], [2.8415, 2.8415, 4.104587], [2.8415, 0.0, 2.052293], [0.0, 2.8415, 2.052293], [2.8415, 0.0, 6.15688], [0.0, 2.8415, 6.15688]]}, "structure_after_relaxing_A": {"symbols": ["O", "O", "O", "O", "O", "O", "O", "O", "O", "O", "O", "O", "Sn", "Sn", "Sn", "Sn", "Pb", "Pb", "Pb", "Pb"], "cell": [[5.683, 0.0, 0.0], [0.0, 5.683, 0.0], [0.0, 0.0, 8.261364]], "positions": [[1.190998, 1.647123, 8.047101], [4.032498, 1.194377, 0.214262], [1.650502, 4.488623, 8.047101], [4.492002, 4.035877, 0.214262], [0.318459, 0.04026, 2.065341], [2.523041, 2.88176, 2.065341], [1.190998, 1.647123, 4.344944], [4.032498, 1.194377, 3.916419], [1.650502, 4.488623, 4.344944], [4.492002, 4.035877, 3.916419], [5.364541, -0.04026, 6.196023], [3.159959, 2.80124, 6.196023], [-0.0, -0.0, -0.0], [2.8415, 2.8415, -0.0], [-0.0, -0.0, 4.130682], [2.8415, 2.8415, 4.130682], [2.832692, -0.100907, 2.065341], [0.008808, 2.740593, 2.065341], [2.850308, 0.100907, 6.196023], [-0.008808, 2.942407, 6.196023]]}}, {"material": "KTa₀.₇₅Nb₀.₂₅O₃", "is_an_ordered_model_of_an_alloy": true, "strains_along_the_cell_vectors_in_the_plane_percent": [0.67, 0.67], "principal_strains_in_the_plane_percent": [0.67, 0.67], "strain_along_the_growth_percent": -0.24, "mean_bonds_A": {"Ta–O": 2.003, "Nb–O": 2.005}, "mean_B_O_B_angles_degrees": {"in the plane": 180.0, "across the plane": 180.0}, "electronic_permittivity_r2scan": 5.13, "share_of_exact_exchange": 0.195, "orbitals_of_the_edges_r2scan": {"valence": {"O 2p": 1.0}, "conduction": {"Ta 5d": 0.436, "Nb 4d": 0.558}}, "gap_eV": {"r²SCAN": 2.25, "HSE06": 3.169, "dielectric-dependent hybrid": 3.442, "that hybrid with spin–orbit coupling": 3.395}, "structure_before_relaxing_A": {"symbols": ["O", "O", "O", "O", "O", "O", "O", "O", "O", "O", "O", "O", "Ta", "Ta", "Ta", "Nb", "K", "K", "K", "K"], "cell": [[5.683, 0.0, 0.0], [0.0, 5.683, 0.0], [0.0, 0.0, 7.95093]], "positions": [[1.278675, 1.562825, -0.198779], [4.120175, 1.278675, 0.198779], [1.562825, 4.404325, -0.198779], [4.404325, 4.120175, 0.198779], [0.284142, 0.0, 1.987732], [2.557358, 2.8415, 1.987732], [1.278675, 1.562825, 4.174244], [4.120175, 1.278675, 3.776686], [1.562825, 4.404325, 4.174244], [4.404325, 4.120175, 3.776686], [-0.284142, 0.0, 5.963197], [3.125642, 2.8415, 5.963197], [0.0, 0.0, 0.0], [2.8415, 2.8415, 0.0], [0.0, 0.0, 3.975465], [2.8415, 2.8415, 3.975465], [2.8415, 0.0, 1.987732], [0.0, 2.8415, 1.987732], [2.8415, 0.0, 5.963197], [0.0, 2.8415, 5.963197]]}, "structure_after_relaxing_A": {"symbols": ["O", "O", "O", "O", "O", "O", "O", "O", "O", "O", "O", "O", "Ta", "Ta", "Ta", "Nb", "K", "K", "K", "K"], "cell": [[5.683, 0.0, 0.0], [0.0, 5.683, 0.0], [-8e-06, 0.000145, 7.964158]], "positions": [[1.420882, 1.420989, 7.964129], [4.262161, 1.420894, 4.4e-05], [1.420831, 4.262251, 7.964115], [4.26211, 4.262156, 2.9e-05], [4.6e-05, 4.1e-05, 1.990591], [2.841433, 2.841523, 1.990379], [1.419058, 1.419096, 3.982139], [4.263968, 1.419139, 3.982044], [1.419024, 4.264006, 3.982115], [4.263934, 4.264049, 3.982019], [5.682946, 0.000104, 5.973568], [2.84156, 2.841622, 5.97378], [0.0, -0.0, -0.0], [2.8415, 2.8415, -0.0], [-4e-06, 7.3e-05, 3.982079], [2.841496, 2.841573, 3.982079], [2.841512, 2.9e-05, 1.995056], [-1.6e-05, 2.841508, 1.995057], [2.84148, 0.000116, 5.969102], [9e-06, 2.841638, 5.969102]]}}], "superlattice": {"thicknesses_A": {"KTa₀.₇₅Nb₀.₂₅O₃": 21.9, "PbSnO₃": 26.8}, "atoms_held": [1, 3, 6, 8, 11, 14, 17, 20, 23, 26, 29, 31, 34, 36, 39, 42, 45, 48, 51, 53, 56, 59, 63, 66, 70, 73, 76, 79, 82, 85, 89, 92, 95, 98, 102, 105, 108, 111, 115, 118], "structure_before_relaxing_A": {"symbols": ["O", "O", "O", "O", "O", "O", "O", "O", "O", "O", "O", "O", "O", "O", "O", "O", "O", "O", "O", "O", "O", "O", "O", "O", "O", "O", "O", "O", "O", "O", "O", "O", "O", "Ta", "Ta", "Ta", "Ta", "Ta", "Ta", "Ta", "Ta", "Nb", "Nb", "Nb", "K", "K", "K", "K", "K", "K", "K", "K", "K", "K", "K", "O", "O", "O", "O", "O", "O", "O", "O", "O", "O", "O", "O", "O", "O", "O", "O", "O", "O", "O", "O", "O", "O", "O", "O", "O", "O", "O", "O", "O", "O", "O", "O", "O", "O", "O", "O", "O", "O", "O", "Sn", "Sn", "Sn", "Sn", "Sn", "Sn", "Sn", "Sn", "Sn", "Sn", "Sn", "Sn", "Sn", "Pb", "Pb", "Pb", "Pb", "Pb", "Pb", "Pb", "Pb", "Pb", "Pb", "Pb", "Pb", "Pb"], "cell": [[5.683, 0.0, 0.0], [0.0, 5.683, 0.0], [-2.2e-05, 0.000399, 48.750868]], "positions": [[1.420868, 1.421243, 48.750838], [1.420882, 1.420989, 7.964129], [1.420874, 1.421134, 15.928287], [4.262153, 1.421039, 7.964202], [4.262145, 1.421184, 15.92836], [1.420817, 4.262505, 48.750824], [1.420831, 4.262251, 7.964115], [1.420823, 4.262396, 15.928273], [4.262102, 4.262301, 7.964187], [4.262094, 4.262446, 15.928345], [4.6e-05, 4.1e-05, 1.990591], [3.8e-05, 0.000186, 9.954749], [3e-05, 0.000331, 17.918907], [2.841433, 2.841523, 1.990379], [2.841425, 2.841668, 9.954537], [2.841417, 2.841813, 17.918695], [1.419058, 1.419096, 3.982139], [1.41905, 1.419241, 11.946297], [1.419042, 1.419386, 19.910455], [4.263968, 1.419139, 3.982044], [4.26396, 1.419284, 11.946202], [4.263952, 1.419429, 19.91036], [1.419024, 4.264006, 3.982115], [1.419016, 4.264151, 11.946273], [1.419008, 4.264296, 19.910431], [4.263934, 4.264049, 3.982019], [4.263926, 4.264194, 11.946177], [4.263918, 4.264339, 19.910335], [5.682946, 0.000104, 5.973568], [5.682938, 0.000249, 13.937726], [2.84156, 2.841622, 5.97378], [2.841552, 2.841767, 13.937938], [2.841544, 2.841912, 21.902096], [-0.0, -0.0, -0.0], [5.682992, 0.000145, 7.964158], [5.682984, 0.00029, 15.928316], [2.841492, 2.841645, 7.964158], [2.841484, 2.84179, 15.928316], [5.682996, 7.3e-05, 3.982079], [5.682988, 0.000218, 11.946237], [5.68298, 0.000363, 19.910395], [2.841496, 2.841573, 3.982079], [2.841488, 2.841718, 11.946237], [2.84148, 2.841863, 19.910395], [2.841512, 2.9e-05, 1.995056], [2.841504, 0.000174, 9.959214], [2.841496, 0.000319, 17.923372], [5.682984, 2.841508, 1.995057], [5.682976, 2.841653, 9.959215], [5.682968, 2.841798, 17.923373], [2.84148, 0.000116, 5.969102], [2.841472, 0.000261, 13.93326], [9e-06, 2.841638, 5.969102], [1e-06, 2.841783, 13.93326], [-7e-06, 2.841928, 21.897418], [1.190976, 1.647522, 23.752513], [1.190976, 1.647522, 32.013877], [1.190976, 1.647522, 40.275241], [4.032476, 1.194776, 24.181038], [4.032476, 1.194776, 32.442402], [4.032476, 1.194776, 40.703766], [4.032498, 1.194377, 0.214262], [1.65048, 4.489022, 23.752513], [1.65048, 4.489022, 32.013877], [1.65048, 4.489022, 40.275241], [4.49198, 4.036276, 24.181038], [4.49198, 4.036276, 32.442402], [4.49198, 4.036276, 40.703766], [4.492002, 4.035877, 0.214262], [0.318437, 0.040659, 26.032117], [0.318437, 0.040659, 34.293481], [0.318437, 0.040659, 42.554845], [2.523019, 2.882159, 26.032117], [2.523019, 2.882159, 34.293481], [2.523019, 2.882159, 42.554845], [1.190976, 1.647522, 28.31172], [1.190976, 1.647522, 36.573084], [1.190976, 1.647522, 44.834448], [4.032476, 1.194776, 27.883195], [4.032476, 1.194776, 36.144559], [4.032476, 1.194776, 44.405923], [1.65048, 4.489022, 28.31172], [1.65048, 4.489022, 36.573084], [1.65048, 4.489022, 44.834448], [4.49198, 4.036276, 27.883195], [4.49198, 4.036276, 36.144559], [4.49198, 4.036276, 44.405923], [5.364519, 5.643139, 21.901435], [5.364519, 5.643139, 30.162799], [5.364519, 5.643139, 38.424163], [5.364519, 5.643139, 46.685527], [3.159937, 2.801639, 30.162799], [3.159937, 2.801639, 38.424163], [3.159937, 2.801639, 46.685527], [5.682978, 0.000399, 23.966776], [5.682978, 0.000399, 32.22814], [5.682978, 0.000399, 40.489504], [2.841478, 2.841899, 23.966776], [2.841478, 2.841899, 32.22814], [2.841478, 2.841899, 40.489504], [2.8415, 2.8415, 0.0], [5.682978, 0.000399, 28.097458], [5.682978, 0.000399, 36.358822], [5.682978, 0.000399, 44.620186], [2.841478, 2.841899, 28.097458], [2.841478, 2.841899, 36.358822], [2.841478, 2.841899, 44.620186], [2.83267, 5.582492, 26.032117], [2.83267, 5.582492, 34.293481], [2.83267, 5.582492, 42.554845], [0.008786, 2.740992, 26.032117], [0.008786, 2.740992, 34.293481], [0.008786, 2.740992, 42.554845], [2.850286, 0.101306, 21.901435], [2.850286, 0.101306, 30.162799], [2.850286, 0.101306, 38.424163], [2.850286, 0.101306, 46.685527], [5.67417, 2.942806, 30.162799], [5.67417, 2.942806, 38.424163], [5.67417, 2.942806, 46.685527]]}, "structure_after_relaxing_A": {"symbols": ["O", "O", "O", "O", "O", "O", "O", "O", "O", "O", "O", "O", "O", "O", "O", "O", "O", "O", "O", "O", "O", "O", "O", "O", "O", "O", "O", "O", "O", "O", "O", "O", "O", "Ta", "Ta", "Ta", "Ta", "Ta", "Ta", "Ta", "Ta", "Nb", "Nb", "Nb", "K", "K", "K", "K", "K", "K", "K", "K", "K", "K", "K", "O", "O", "O", "O", "O", "O", "O", "O", "O", "O", "O", "O", "O", "O", "O", "O", "O", "O", "O", "O", "O", "O", "O", "O", "O", "O", "O", "O", "O", "O", "O", "O", "O", "O", "O", "O", "O", "O", "O", "Sn", "Sn", "Sn", "Sn", "Sn", "Sn", "Sn", "Sn", "Sn", "Sn", "Sn", "Sn", "Sn", "Pb", "Pb", "Pb", "Pb", "Pb", "Pb", "Pb", "Pb", "Pb", "Pb", "Pb", "Pb", "Pb"], "cell": [[5.683, 0.0, 0.0], [0.0, 5.683, 0.0], [-2.2e-05, 0.000399, 48.750868]], "positions": [[1.422159, 1.368887, 48.602332], [1.420882, 1.420989, 7.964129], [1.400998, 1.417295, 15.922715], [4.262153, 1.421039, 7.964202], [4.243669, 1.425118, 15.931812], [1.377641, 4.277945, 48.588485], [1.420831, 4.262251, 7.964115], [1.401513, 4.266541, 15.920488], [4.262102, 4.262301, 7.964187], [4.243469, 4.259209, 15.929954], [0.050122, -0.017799, 1.972639], [3.8e-05, 0.000186, 9.954749], [-0.006687, -0.004385, 17.916503], [2.795607, 2.837534, 2.034674], [2.841425, 2.841668, 9.954537], [2.802443, 2.844635, 17.911021], [1.411184, 1.389544, 4.000405], [1.41905, 1.419241, 11.946297], [1.39573, 1.407215, 19.9292], [4.276435, 1.388015, 3.969955], [4.26396, 1.419284, 11.946202], [4.235836, 1.424438, 19.855235], [1.419478, 4.245262, 4.00711], [1.419016, 4.264151, 11.946273], [1.389976, 4.269542, 19.934382], [4.264607, 4.243459, 3.975776], [4.263926, 4.264194, 11.946177], [4.225241, 4.269869, 19.871852], [5.676338, -0.010108, 5.976939], [5.682938, 0.000249, 13.937726], [2.848039, 2.83235, 5.980761], [2.841552, 2.841767, 13.937938], [2.907425, 2.795048, 21.868891], [-0.010835, 0.0093, 0.020157], [5.682992, 0.000145, 7.964158], [5.75514, 0.000924, 15.922539], [2.841492, 2.841645, 7.964158], [2.912078, 2.843223, 15.925317], [5.687648, 0.102027, 4.00143], [5.682988, 0.000218, 11.946237], [5.777395, 0.010668, 19.903027], [2.838119, 2.955789, 3.968196], [2.841488, 2.841718, 11.946237], [2.950151, 2.856854, 19.903692], [2.844694, 0.038074, 1.992069], [2.841504, 0.000174, 9.959214], [2.876696, 0.005434, 17.903842], [5.679697, 2.869872, 1.993693], [5.682976, 2.841653, 9.959215], [5.727378, 2.844637, 17.90834], [2.843794, 0.029122, 5.978124], [2.841472, 0.000261, 13.93326], [-0.001576, 2.865, 5.97849], [1e-06, 2.841783, 13.93326], [0.04187, 2.867899, 21.919571], [1.241597, 1.599314, 23.91918], [1.190976, 1.647522, 32.013877], [1.186018, 1.652094, 40.303838], [4.018076, 1.163107, 24.018082], [4.032476, 1.194776, 32.442402], [4.028605, 1.191368, 40.693361], [4.323737, 1.42478, 0.00366], [1.687714, 4.513533, 23.80171], [1.65048, 4.489022, 32.013877], [1.653976, 4.493322, 40.294797], [4.473337, 4.051878, 24.097068], [4.49198, 4.036276, 32.442402], [4.496304, 4.030902, 40.688742], [4.270292, 4.315493, -0.021489], [0.261053, -0.154961, 26.032441], [0.318437, 0.040659, 34.293481], [0.292963, 0.040706, 42.560145], [2.591037, 2.98317, 26.034985], [2.523019, 2.882159, 34.293481], [2.547542, 2.892173, 42.557552], [1.183046, 1.661846, 28.244079], [1.190976, 1.647522, 36.573084], [1.148307, 1.681679, 44.775307], [4.017988, 1.180124, 27.909333], [4.032476, 1.194776, 36.144559], [3.994488, 1.143775, 44.477911], [1.663795, 4.50361, 28.298127], [1.65048, 4.489022, 36.573084], [1.698431, 4.52785, 44.789387], [4.522764, 4.009372, 27.943287], [4.49198, 4.036276, 36.144559], [4.537674, 3.980369, 44.509403], [5.526369, 5.685205, 21.867022], [5.376825, 5.638765, 30.16396], [5.364519, 5.643139, 38.424163], [5.507661, 5.681602, 46.696464], [3.151148, 2.796775, 30.165562], [3.159937, 2.801639, 38.424163], [3.073303, 2.754832, 46.671669], [5.700132, -0.001898, 23.955705], [5.682978, 0.000399, 32.22814], [5.675614, -0.00255, 40.488387], [2.840187, 2.837932, 23.961799], [2.841478, 2.841899, 32.22814], [2.847814, 2.84134, 40.486644], [2.838871, 2.853017, -0.005577], [5.675226, 0.01406, 28.097577], [5.682978, 0.000399, 36.358822], [5.688843, -0.012081, 44.631721], [2.850054, 2.84155, 28.100747], [2.841478, 2.841899, 36.358822], [2.832739, 2.832819, 44.621769], [2.773311, 5.568999, 26.007924], [2.83267, 5.582492, 34.293481], [2.805495, 5.572178, 42.558931], [0.018771, 2.889805, 26.020154], [0.008786, 2.740992, 34.293481], [0.030368, 2.720951, 42.559565], [2.918837, 0.074738, 22.041625], [2.854547, 0.103299, 30.158391], [2.850286, 0.101306, 38.424163], [2.873273, 0.078055, 46.70388], [5.666478, 2.957598, 30.149276], [5.67417, 2.942806, 38.424163], [5.616648, 2.882651, 46.699105]]}}, "run_times": ["r²SCAN relaxation of a strained layer in the DFT code, 4 runs (20 atoms): 26 to 42 s each on 16 vCPUs (AMD EPYC, Intel Xeon).", "r²SCAN bands and permittivity of a strained layer in the DFT code (20 atoms): 85 s on 16 vCPUs (AMD EPYC).", "r²SCAN, HSE06, dielectric-dependent hybrid and spin–orbit levels of a strained layer in the DFT code, 2 runs (20 atoms): 102 to 117 s each on 16 vCPUs (AMD EPYC).", "r²SCAN bands and permittivity of a strained layer in the DFT code (20 atoms): 474 s on 16 vCPUs (Intel Xeon).", "r²SCAN relaxation of the superlattice (120 atoms): 310 s on 16 vCPUs (AMD EPYC)."]}